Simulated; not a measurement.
{"formula": "Cs2NiFe(CN)6", "space_group": "Fm-3m", "property": "electric field gradients and quadrupole couplings", "method": {"name": "r²SCAN", "program": "dft", "known_error": "In our tests on 74 crystals, none a known magnet or with a U, 83 quadrupole couplings lay typically 10% from the measured ones, but small ones can be far off, and in four salts with nearly degenerate d orbitals Fe's Mössbauer splittings were mostly 1.6 to 3 times too large."}, "notes": ["The gradients are for atoms at rest. Vzz is the tensor's principal value of largest size. A coupling is the size of eQVzz/h, for the isotope's tabulated quadrupole moment Q (Stone, IAEA, INDC(NDS)-0833, 2021).", "The gradients are those of the magnetic state, whose order, uneven filling of the orbitals or slight distortion can give a site a gradient or an asymmetry that the structure's symmetry forbids. Where it makes a site's atoms differ, the largest is given. An NQR line leaves out the hyperfine field of that order, which would split it.", "The remaining notes are on the crystal's structure and ground state.", "r²SCAN can choose the wrong magnetic order, or give one to a crystal that really has none."], "caution": "The crystal's structure or ground state is in some doubt; see the notes after the results.", "values": {"sites": {"Cs": {"Vzz_1e21_V_per_m2": 0.0}, "Ni": {"Vzz_1e21_V_per_m2": 0.0}, "Fe": {"Vzz_1e21_V_per_m2": 0.0}, "C": {"Vzz_1e21_V_per_m2": -5.98, "asymmetry": 0.0}, "N": {"Vzz_1e21_V_per_m2": -5.3, "asymmetry": 0.0, "Vzz_axis": "along ⟨100⟩ (towards a neighbouring C)", "isotope": "14N", "quadrupole_coupling_size_MHz": 2.62, "highest_NQR_line_MHz": 1.96}}}, "structure": {"cell": {"a": 10.213}, "sites": [["Cs", "8c", 0.25, 0.25, 0.25], ["Ni", "4a", 0, 0, 0], ["Fe", "4b", 0.5, 0.5, 0.5], ["C", "24e", 0.3157, 0, 0], ["N", "24e", 0.2013, 0, 0]], "relaxed_in": "r²SCAN", "starting_structure": "a calculated one from the Materials Project"}, "ground_state": {"method": "r²SCAN", "program": "dft", "energy_above_hull_meV_per_atom": 12, "magnetic_order": "ferromagnetic", "kind_of_order_is_decided_in_this_method": false}, "notes_on_the_results": {"notes": ["Among the atoms of N, Vzz lies along 3 different directions.", "By Löwdin's projections, N's p orbital along the axis of Vzz holds 1.46 electrons, and the two across it 1.23 each on average. These counts move charge from anions to cations, so they compare only between sites with like neighbours, and to about 0.03 electron. In our tests such counts followed large changes of a gradient, but not always those of about 10%.", "The remaining notes are on the crystal's structure and ground state.", "The magnetic order is undecided, since the lowest states are too close to rank with confidence. The spins lie 7.2 Å or more apart and hardly couple, so they would be paramagnetic at all but the lowest temperatures.", "The gap depends on the order: in r²SCAN and on the same k-points, another state, with opposed spins and no net moment, has a gap that is 0.09 eV wider.", "Without a U, the gap in r²SCAN of a compound with moments on an open d shell can be several times too narrow."]}, "run_times": {"this_property": ["r²SCAN single point with electric field gradients (16 atoms, 6×6×6 k-mesh, spin-polarised): 31 s on 4 vCPUs (AMD EPYC).", "r²SCAN single point (16 atoms, 6×6×6 k-mesh, spin-polarised): 36 s on 4 vCPUs (AMD EPYC).", "Together these used 4.5 vCPU-minutes."]}}